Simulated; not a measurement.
{"formula": "MgWIr2", "space_group": "P4/mmm", "property": "plasma frequency and Fermi velocity", "method": {"name": "r²SCAN", "program": "The DFT code and BoltzTraP2 26.3.1", "known_error": "In our tests on 28 metals, its plasma frequencies missed the measured ones by 13% in the median and were mostly too high, most of all in the magnets Fe and FeSn, at 1.7 and 2.6 times the measured."}, "notes": ["BoltzTraP2 interpolated the bands from 315 irreducible k-points. The sums over the Fermi surface are at 300 K, without spin–orbit coupling. The plasma frequency is Drude's, unscreened. All electrons are taken to have one mean free path λ, which isn't calculated. Correlations that make electrons heavier are left out."], "structure": {"cell": {"a": 2.871, "c": 7.265}, "sites": [["Mg", "1a", 0, 0, 0], ["W", "1b", 0, 0, 0.5], ["Ir", "2h", 0.5, 0.5, 0.2566]], "relaxed_in": "r²SCAN", "starting_structure": "a calculated one from the Alexandria database"}, "values": {"plasma_frequency_eV": 6.78, "rms_fermi_velocity_1e5_m_per_s": 7.68, "resistivity_times_mean_free_path_1e-16_ohm_m2": 8.57, "lowest_plasma_frequency_eV": 6.61, "highest_plasma_frequency_eV": 7.1, "resistivity_times_mean_free_path_along_best_axis_1e-16_ohm_m2": 8.1, "resistivity_times_mean_free_path_along_worst_axis_1e-16_ohm_m2": 8.83}, "ground_state": {"method": "r²SCAN", "program": "dft", "energy_above_hull_meV_per_atom": 5, "magnetic_order": "none"}, "notes_on_the_results": {"notes": ["The plasma frequency is 6.61 eV in the ab plane and 7.10 along c, with a root mean square of 6.78. On their own k-mesh, these sums have 0.45 states per eV and atom at the Fermi level.", "The resistivity times λ is 8.83 × 10⁻¹⁶ Ω m² in the ab plane and 8.10 along c, with a harmonic mean of 8.57."]}, "run_times": {"this_property": ["r²SCAN single point with band energies, 3 runs (4 atoms, 726 k-points): from 11 s (bands at 126 k-points) to 15 s (bands at 320 k-points) on 4 vCPUs (AMD EPYC), summing to 39 s.", "BoltzTraP2, band interpolation and Boltzmann transport, 2 runs (4 atoms, 6 bands): 17 s (126 irreducible k-points) and 18 s (315 irreducible k-points) on 4 vCPUs (AMD EPYC).", "Together these used 4.9 vCPU-minutes."]}}